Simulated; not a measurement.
{"formula": "Ba3Mo2O9", "space_group": "R-3c", "property": "relaxed structure and formation energy", "method": {"name": "r²SCAN", "program": "dft", "known_error": "On oxides and halides in our tests, it missed measured formation enthalpies by 0.07 eV per atom and volumes by 1% on average. Its competing phases and elements may have used any of our builds. Put on one zero, their energies agreed within 0.13 meV per atom in nine of ten, but about one magnetic run in fifty ended in another state."}, "notes": ["A learned potential took the relaxation's first steps, and DFT finished it. No distortion of lower symmetry was looked for, except any that an order of spins or orbitals brings, so the crystal may be unstable against one.", "The hull is built from a list of measured and predicted phases of these elements, in the same method. Most of those were relaxed by a learned potential and then loosely by DFT, which in a few left the potential's cell as it was.", "In our tests the cohesive energies of 22 transition metals missed by 0.4 eV per atom on average, and a compound carries its elements' errors in proportion.", "A label such as O1 counts that element's sites, in the structure's order.", "The formation energy is relative to bcc Ba, bcc Mo and O₂ molecules.", "Our list of phases has no other structure of this formula, so none was compared.", "In a wide-gap oxide of Ti, V, Nb, Ta, Mo or W, the gap in r²SCAN is typically 0 to 15% below the measured edge of absorption, by our tests."], "structure": {"cell": {"a": 10.131, "c": 13.934}, "sites": [["Ba", "18e", 0.327, 0, 0.25], ["Mo", "12c", 0, 0, 0.1441], ["O", "18e", 0.8537, 0, 0.25], ["O", "36f", 0.0004, 0.161, 0.4102]], "relaxed_in": "r²SCAN", "before_relaxation": {"source": "a calculated one from the Alexandria database", "space_group": "R-3c", "cell": {"a": 10.275, "c": 14.228}, "sites": [["Ba", "18e", 0.3273, 0, 0.25], ["Mo", "12c", 0, 0, 0.1454], ["O", "18e", 0.8534, 0, 0.25], ["O", "36f", 0.0008, 0.1616, 0.4097]]}}, "values": {"formation_energy_eV_per_atom": -2.788, "energy_above_hull_meV_per_atom": 8, "cohesive_energy_eV_per_atom": 5.86, "band_gap_eV": 3.13, "gap_is_direct": false, "least_direct_gap_eV": 3.19, "density_g_per_cm3": 6.02, "volume_Å3_per_atom": 14.74, "magnetic_order": "none", "dimensions_of_bonding": 3, "is_polar": false, "nearest_neighbours_Å": {"Mo–O": 1.8, "Ba–O": 2.8}, "neighbours": {"Ba": "12 O at 2.80 to 3.02 Å [BaO₁₂ anticuboctahedron]", "Mo": "6 O (3 at 1.80 and 3 at 2.09 Å) [MoO₆ octahedron, uneven bonds, angles 76 to 104°]", "O1": "2 Mo at 2.09 Å (90° apart) and 4 Ba (2 at 2.87 and 2 at 3.02 Å)", "O2": "1 Mo at 1.80 Å and 4 Ba at 2.80 to 3.00 Å"}, "shortest_distances_of_other_pairs_Å": {"Mo–Mo": 2.95, "Ba–Mo": 3.51}, "lowest_mixture_of_other_formulas": [{"formula": "Ba2MoO5", "space_group": "Pna2_1", "share_of_atoms": 0.571, "formation_energy_eV_per_atom": -2.823, "structure_is_by_analogy": true}, {"formula": "BaMoO4", "space_group": "I4_1/a", "share_of_atoms": 0.429, "formation_energy_eV_per_atom": -2.761, "structure_is_from": "the Materials Project"}], "energy_above_that_mixture_meV_per_atom": 8}, "notes_on_the_results": {"notes": ["Through its 12 O, Ba shares faces with 8 Ba and 4 Mo, and corners with 6 Ba and 4 Mo. Through its 6 O, Mo shares faces with 6 Ba and 1 Mo, and corners with 6 Ba.", "The relaxed crystal is itself among the listed phases, one built by analogy.", "No moments survive from a start with parallel spins.", "The band gap is indirect, from Γ to the zone-boundary point k = (0, 0.5, 1). The least direct gap lies at a point near k = (0.19, 0.19, 0). Here k is in the reciprocal axes of the conventional cell."]}, "run_times": {"relaxation_and_ground_state": ["The learned potential PET-MAD, first guess at the structure, which DFT may not use (28 atoms): 15 s on 4 vCPUs (AMD EPYC).", "r²SCAN single point (28 atoms, 3×3×3 k-mesh, spin-polarised): 16 s on 4 vCPUs (AMD EPYC).", "r²SCAN single point (28 atoms, 108 k-points): 9 s on 16 vCPUs (AMD EPYC).", "r²SCAN relaxation (28 atoms, 3×3×3 k-mesh, 6 steps): 9 s on 16 vCPUs (AMD EPYC).", "r²SCAN single point with band energies, 2 runs (28 atoms, 3×3×3 k-mesh): 7 s (bands at 18 k-points) and 10 s (bands at 29 k-points) on 16 vCPUs (AMD EPYC).", "r²SCAN single point with band energies (28 atoms, 3×3×3 k-mesh, bands at 8 k-points): 13 s on 4 vCPUs (AMD EPYC).", "Together these used 12 vCPU-minutes."]}}